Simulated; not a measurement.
{"case": "Se in place of Ge at the interface of NiGe(212) on Ge(001)", "method": "The results below are calculated by density functional theory, and not measured. Each follows the name of its functional. The learned potential PET-MAD relaxed 280 starting structures. From its lowest and displacements of the best, r²SCAN in our DFT code (PAW, 500 eV, Gaussian smearing of 0.1 eV) relaxed 30 to 0.02 eV/Å on a shifted 3×3 k-mesh, and gave the listed sites' values on 6×5. The slab has a dipole correction. Its two ends are held, at the distance that PET-MAD's relaxation or else the clean cell gave, unless r²SCAN's stress across it was over 0.3 GPa and so reset that. HSE06, also in our DFT code, ran on the whole cell at r²SCAN's structures. Its value is its difference from r²SCAN on 2×2, added to r²SCAN's. Taking that on 2×2 with another shift instead moves the energies and shifts that are given by up to 0.03 eV. For 5 of HSE06's sites our DFT code warned that a state with a gap or unpaired electrons might lie lower, which wasn't pursued. Band edges are the bulk crystal's in the same functional, placed in the cell by the potential at its atoms. For the lower density, only each region's lowest site, and any undistorted rival of a distorted one, were relaxed again by r²SCAN in a wider cell, with spin where they had it and values on 2×4. The meshes leave a change of under about 0.03 eV between the densities unresolved. A site has spin only where a moment is given. Nothing has spin–orbit coupling.", "check_against_measurements": "This method failed its check against measurements: r²SCAN missed 14 segregation and partition energies at silicides and germanides by 0.46 eV (root mean square), against 0.28 eV for guessing zero, though nearly all of those rest on one study each and about half weren't at equilibrium. Its shifts at the lowest site missed 22 measured changes in the effective barrier, mostly at unknown densities of dopant, by 0.26 eV, against 0.29 eV for guessing no change, and had the right sign for only 11 of the 15 that were 0.1 eV or more. No measurement tested the segregation energy from the semiconductor's interior, which site is lowest, the barriers themselves, or any value in HSE06 or at the lower density.", "numerical_checks": "In 24 cases at contacts, r²SCAN single points in VASP came within 0.08 eV of our DFT code's for one segregation energy each and any shift, and a finer k-mesh moved those by up to 0.04 eV. A longer search found no lower site for that energy but for a form of Se in Si that only a dense sheet can take. A slab thinner by a fifth moved four dopants' energies at one contact by up to 0.07 eV from the semiconductor's interior and 0.13 eV from the metal's.", "limits": "This is one ordered interface at 0 K, with one dopant atom in each cell. It has no steps, dislocations, vacancies, clusters or second phases, which can dominate a real sample, and nothing tests whether so much of the dopant would dissolve.", "interface": "Calculated figures here are r²SCAN's, unless another method is named. NiGe (MnP type, space group Pnma, with a = 5.31, b = 3.45 and c = 5.80 Å before straining) is laid with its (212) face on Ge(001), and its [−1 0 1] direction along the semiconductor's [1 −1 0]. The semiconductor has r²SCAN's own lattice, and the contact is strained to fit it, by +2.1% along that direction and +1.1% across it, with a shear strain of 2.2%. That leaves it under a mean tension of 3.5 GPa, which a relaxed film lacks. That stress lowers a dopant's energy inside the contact by about 0.11 eV for each 5 Å³ that it adds, and does the opposite for one that shrinks the crystal. This orientation was picked because it fits a small cell, and needn't be the one in which a real film grows. The Ge ends in a plane of 3 Ge (a whole one has 4), with 1 bond between those atoms. The next plane has 1 Ni, and the one over it 4 Ni and 4 Ge. At the interface, 1 Ni lies off the contact's own sites, and is counted with it. The bonds from the semiconductor to the contact, up to 1.2 times the sum of the covalent radii, are 10 Ge–Ni of 2.33 to 2.55 Å and 3 Ge–Ge of 2.63 to 2.83 Å. The slab has 30 Å of the semiconductor under 17 Å of the contact. The contact's far face is held on the strained crystal's sites, and is bare. Hydrogen closes every bond of the semiconductor's far face. The learned potential PET-MAD searched over where each crystal ends and how the two lie, with single atoms of Ni and Ge added or removed, and r²SCAN relaxed 10 of its lowest structures. The lowest of those was taken. Short anneals with that potential then found no lower arrangement of the same atoms. The search may have missed a lower structure, and kept only abrupt ones, so any mixing or further reaction of the two crystals is left out. The structure wasn't compared with a measured one.", "definitions": "The segregation energy is that of the cell with Se on the lowest site found at the interface, less that with it on the lowest found in one side's interior, both in place of Ge. It is negative where the dopant prefers the interface, which reaches from about 3.6 Å under the boundary to 3.9 Å over it. The boundary is the height at which Ge, below, meets NiGe. The energies in sites count from that lowest site at the interface. Every cell is neutral and has one dopant, so in an interior too the dopants form a sheet. Its carriers can pass to the other side, 1 to 2 nm away, so that reference isn't a bulk crystal's at a set Fermi level. The shift is the doped cell's barrier for electrons less the clean cell's, from the electrostatic potential at the deep atoms of each side, so that it includes any band bending in the first 1 to 2 nm. The barrier for holes changes by as much the other way. A barrier lies between the Fermi level and a band edge of bulk Ge, and is negative where the Fermi level is in that band. Se was also tried in place of Ni or as an interstitial, with DFT only where the potential put that near the lowest. Sites that replace different atoms are compared at the chemical potentials that the crystals Ge and NiGe set.", "warnings": ["HSE06 had a coarse k-mesh here, on which other contacts' shifts were up to about 0.1 eV off.", "In r²SCAN the fit leaves NiGe under a mean tension of 3.5 GPa, which can move a misfitting dopant's energy there by tenths of an eV from a relaxed film's.", "Some of these results are doubtful; see the notes after them."], "dopant_density_in_1e14_per_cm2": 1.55, "segregation_energy_eV": {"from the interior of Ge": {"r2SCAN": -1.69, "HSE06": -1.77}, "from the interior of NiGe": {"r2SCAN": -0.65, "HSE06": -0.69}}, "electron_barrier_shift_eV": {"r2SCAN": -0.19, "HSE06": -0.26}, "lowest_site_at_the_interface": {"relaxed_in": "r2SCAN", "place": "the first atomic layer of Ge", "sort": "in place of Ge", "height_over_the_boundary_A": 0.1, "neighbours": "2 Ni at 2.34 to 2.45 Å and 2 Ge at 2.60 to 2.65 Å", "replaces_atom": 91}, "partition_energy_eV": {"inside NiGe less inside Ge": {"r2SCAN": -1.05, "HSE06": -1.08}}, "barriers_eV": {"r2SCAN": {"clean": {"for electrons": 0.35, "for holes": 0.01}, "doped": {"for electrons": 0.16, "for holes": 0.2}}, "HSE06": {"clean": {"for electrons": 0.61, "for holes": 0.13}, "doped": {"for electrons": 0.35, "for holes": 0.39}}}, "at_a_lower_density_in_r2SCAN": {"dopant_density_in_1e14_per_cm2": 0.78, "segregation_energy_eV": {"from the interior of Ge": -1.71, "from the interior of NiGe": -0.68}, "electron_barrier_shift_eV": -0.1, "neighbours_at_the_interface": "2 Ni at 2.34 to 2.45 Å and 2 Ge at 2.60 to 2.67 Å"}, "sites": [{"relaxed_in": "r2SCAN", "place": "the interior of Ge", "sort": "in place of Ge", "height_over_the_boundary_A": -14.3, "neighbours": "4 Ge at 2.60 to 2.67 Å", "replaces_atom": 51, "counts_as_the_interface": false, "energy_eV": {"r2SCAN": 1.69, "HSE06": 1.77}, "raises_the_upper_ends_levels_against_the_lowers_by_eV": {"r2SCAN": 0.65}}, {"relaxed_in": "r2SCAN", "place": "the seventh atomic layer of Ge", "sort": "in place of Ge", "height_over_the_boundary_A": -8.6, "neighbours": "4 Ge at 2.58 to 2.68 Å", "replaces_atom": 65, "counts_as_the_interface": false, "energy_eV": {"r2SCAN": 1.56}, "raises_the_upper_ends_levels_against_the_lowers_by_eV": {"r2SCAN": 0.57}}, {"relaxed_in": "r2SCAN", "place": "the third atomic layer of Ge", "sort": "in place of Ge", "height_over_the_boundary_A": -3.1, "neighbours": "3 Ge at 2.50 to 2.56 Å", "replaces_atom": 79, "counts_as_the_interface": true, "energy_eV": {"r2SCAN": 0.65, "HSE06": 0.6}, "electron_barrier_shift_eV": {"r2SCAN": -0.43, "HSE06": -0.51}}, {"relaxed_in": "r2SCAN", "place": "the first atomic layer of Ge", "sort": "in place of Ge", "height_over_the_boundary_A": -0.5, "neighbours": "2 Ni at 2.32 to 2.34 Å and 2 Ge at 2.51 to 2.72 Å", "replaces_atom": 95, "moved_off_that_site_A": 1.0, "largest_move_of_another_atom_A": 0.8, "counts_as_the_interface": true, "energy_eV": {"r2SCAN": 0.1, "HSE06": 0.14}, "electron_barrier_shift_eV": {"r2SCAN": -0.12, "HSE06": -0.15}}, {"relaxed_in": "r2SCAN", "place": "the first atomic layer of Ge", "sort": "in place of Ge", "height_over_the_boundary_A": -0.4, "neighbours": "2 Ni at 2.40 to 2.44 Å and 3 Ge at 2.58 to 2.73 Å", "replaces_atom": 95, "counts_as_the_interface": true, "energy_eV": {"r2SCAN": 0.11}, "electron_barrier_shift_eV": {"r2SCAN": -0.18}}, {"relaxed_in": "r2SCAN", "place": "the first atomic layer of Ge", "sort": "in place of Ge", "height_over_the_boundary_A": 0.1, "neighbours": "2 Ni at 2.34 to 2.45 Å and 2 Ge at 2.60 to 2.65 Å", "replaces_atom": 91, "counts_as_the_interface": true, "energy_eV": {"r2SCAN": 0.0, "HSE06": 0.0}, "electron_barrier_shift_eV": {"r2SCAN": -0.19, "HSE06": -0.26}}, {"relaxed_in": "r2SCAN", "place": "the second atomic layer of NiGe", "sort": "in place of Ge", "height_over_the_boundary_A": 1.1, "neighbours": "6 Ni at 2.33 to 2.69 Å", "replaces_atom": 103, "counts_as_the_interface": true, "energy_eV": {"r2SCAN": 0.21}, "electron_barrier_shift_eV": {"r2SCAN": -0.01}}, {"relaxed_in": "r2SCAN", "place": "the interior of NiGe", "sort": "in place of Ge", "height_over_the_boundary_A": 7.6, "neighbours": "6 Ni at 2.34 to 2.54 Å", "replaces_atom": 135, "counts_as_the_interface": false, "energy_eV": {"r2SCAN": 0.65, "HSE06": 0.69}}, {"relaxed_in": "r2SCAN", "place": "the interior of NiGe", "sort": "in place of Ge", "height_over_the_boundary_A": 8.1, "neighbours": "6 Ni at 2.31 to 2.58 Å", "replaces_atom": 136, "counts_as_the_interface": false, "energy_eV": {"r2SCAN": 0.68}}], "change_in_an_electrons_potential_energy": {"about": "In r²SCAN, with the dopant on that lowest site: the median over the other atoms in slices of 4 Å, against the deep atoms of Ge.", "height_over_the_boundary_A": [-29, -26, -22, -19, -14, -10, -6, -2, 2, 6, 10, 14, 17], "eV": [0.0, 0.0, 0.0, 0.0, 0.0, 0.0, -0.01, -0.02, 0.14, 0.18, 0.19, 0.2, 0.2]}, "structures": {"about": "Cartesian positions in Å, both relaxed in r²SCAN. The doped one has the lowest site at the interface, and began from PET-MAD's relaxed structure. Atoms count from 1.", "cell": [[-8.0261, 0.0, 0.0], [-4.013, -8.0261, 0.0], [0.0, 0.0, 61.3178]], "boundary_z": 37.63, "held_atoms": [1, 2, 8, 9, 15, 16, 22, 23, 29, 30, 31, 32, 33, 34, 35, 36, 161, 164, 165, 169, 170, 171, 172, 173, 174, 175, 176], "clean": ["Ge -8.327 -8.018 7.884", "Ge -7.975 -6.011 9.213", "Ge -1.960 -1.998 10.627", "Ge -6.022 -8.018 12.041", "Ge -8.028 -4.005 13.458", "Ge -8.022 -1.999 14.876", "Ge -6.016 -6.011 16.294", "Ge -4.314 -8.018 7.884", "Ge -3.962 -6.011 9.213", "Ge -5.973 -1.998 10.627", "Ge -10.035 -8.018 12.041", "Ge -4.015 -4.005 13.458", "Ge -4.009 -1.999 14.876", "Ge -10.029 -6.011 16.294", "Ge -4.315 -4.005 7.884", "Ge -3.962 -1.998 9.213", "Ge -9.986 -6.011 10.627", "Ge -2.009 -4.005 12.041", "Ge -8.028 -8.018 13.458", "Ge -8.022 -6.012 14.875", "Ge -2.003 -1.999 16.295", "Ge -8.328 -4.005 7.884", "Ge -7.975 -1.998 9.213", "Ge -5.973 -6.011 10.627", "Ge -6.022 -4.005 12.041", "Ge -4.015 -8.018 13.458", "Ge -4.009 -6.012 14.875", "Ge -6.016 -1.999 16.295", "H -9.834 -8.018 7.622", "H -7.677 -8.018 6.501", "H -11.690 -8.018 6.501", "H -5.821 -8.017 7.622", "H -5.822 -4.005 7.623", "H -3.665 -4.005 6.501", "H -9.835 -4.005 7.624", "H -7.679 -4.005 6.500", "Ge -6.015 -4.005 17.713", "Ge -4.008 -8.018 19.131", "Ge -4.008 -6.013 20.551", "Ge -6.014 -1.999 21.969", "Ge -10.027 -8.019 23.389", "Ge -4.007 -4.003 24.806", "Ge -4.011 -2.003 26.234", "Ge -10.023 -6.007 27.647", "Ge -1.994 -4.003 29.072", "Ge -8.004 -8.020 30.460", "Ge -2.002 -4.006 17.713", "Ge -8.022 -8.018 19.131", "Ge -8.021 -6.012 20.551", "Ge -2.001 -1.997 21.968", "Ge -6.014 -8.020 23.393", "Ge -8.021 -4.004 24.802", "Ge -8.017 -2.002 26.226", "Ge -6.014 -6.004 27.632", "Ge -6.019 -4.021 29.079", "Ge -4.020 -8.000 30.472", "Ge -6.015 -8.018 17.712", "Ge -8.022 -4.006 19.133", "Ge -8.021 -1.998 20.549", "Ge -6.015 -6.014 21.972", "Ge -6.013 -4.005 23.386", "Ge -4.005 -8.019 24.811", "Ge -4.002 -6.007 26.223", "Ge -6.019 -2.006 27.660", "Ge -10.029 -8.014 29.065", "Ge -4.002 -4.009 30.489", "Ge -10.028 -8.018 17.712", "Ge -4.009 -4.006 19.133", "Ge -4.008 -1.998 20.549", "Ge -10.028 -6.012 21.971", "Ge -2.002 -4.002 23.385", "Ge -8.023 -8.022 24.812", "Ge -8.023 -6.008 26.220", "Ge -1.996 -2.002 27.644", "Ge -6.009 -8.009 29.038", "Ge -8.023 -4.017 30.513", "Ge -8.034 -6.051 31.919", "Ge -1.992 -2.015 33.305", "Ge -2.011 0.002 34.707", "Ge -7.992 -3.668 36.175", "Ge -8.164 -0.377 36.301", "Ge -4.005 -6.008 31.919", "Ge -6.003 -1.899 33.290", "Ge -6.072 -0.025 34.925", "Ge -4.024 -4.022 35.978", "Ge -3.429 -2.050 37.419", "Ge -3.994 -1.988 31.882", "Ge -10.035 -6.097 33.370", "Ge -9.957 -4.063 34.710", "Ge -7.950 -7.972 36.207", "Ge -7.044 -6.281 37.838", "Ge -8.019 -1.973 31.887", "Ge -6.021 -5.994 33.326", "Ge -6.053 -3.903 34.651", "Ge -4.537 -5.991 37.373", "Ni -3.204 -5.627 39.341", "Ni -7.289 -4.038 38.423", "Ni -4.328 -7.911 38.760", "Ni -4.584 -1.475 39.584", "Ge -2.176 -1.241 39.582", "Ge -4.894 -3.820 39.074", "Ge -9.565 -4.264 38.578", "Ge -6.861 -1.760 38.917", "Ni -7.002 -0.674 40.966", "Ni -7.122 -7.166 40.094", "Ni -8.598 -2.871 40.408", "Ni -4.529 -4.414 41.367", "Ge -10.191 -4.484 41.231", "Ge -4.729 -6.772 40.774", "Ge -9.454 -7.114 40.092", "Ge -6.961 -4.830 40.625", "Ni -6.887 -3.663 42.636", "Ni -2.888 -2.164 41.725", "Ni -8.452 -5.973 42.143", "Ni -4.403 -7.430 43.036", "Ge -10.069 -7.528 42.881", "Ge -8.555 -1.749 42.454", "Ge -5.249 -2.107 41.848", "Ge -6.780 -7.850 42.342", "Ni -2.790 -5.189 43.443", "Ge -5.151 -5.120 43.577", "Ni -8.927 -2.122 37.745", "Ni -6.776 -6.695 44.350", "Ni -4.292 -0.951 43.841", "Ni -8.276 -2.455 44.701", "Ge -5.925 -2.504 44.584", "Ge -8.430 -4.795 44.142", "Ge -2.634 -2.848 44.004", "Ni -2.655 -1.679 46.018", "Ni -6.696 -0.182 45.124", "Ni -4.187 -3.954 45.522", "Ni -8.161 -5.463 46.401", "Ge -5.807 -5.525 46.289", "Ge -8.330 -7.805 45.856", "Ge -1.021 -0.128 45.258", "Ge -10.541 -5.875 45.690", "Ni -2.521 -4.713 47.698", "Ni -6.574 -3.202 46.813", "Ni -4.065 -6.998 47.196", "Ni -4.039 -0.470 48.115", "Ge -1.688 -0.535 47.999", "Ge -4.190 -2.807 47.545", "Ge -8.928 -3.136 46.936", "Ge -6.416 -0.868 47.391", "Ni -10.414 -7.730 49.405", "Ni -6.454 -6.233 48.504", "Ni -7.957 -1.975 48.898", "Ni -3.908 -3.528 49.793", "Ge -9.568 -3.552 49.637", "Ge -4.073 -5.838 49.193", "Ge -8.797 -6.158 48.640", "Ge -6.293 -3.890 49.076", "Ni -6.317 -2.745 51.091", "Ni -2.323 -1.271 50.255", "Ni -7.833 -4.985 50.593", "Ni -3.788 -6.484 51.423", "Ge -9.451 -6.551 51.407", "Ge -7.968 -0.801 50.918", "Ge -4.679 -1.190 50.347", "Ge -6.164 -6.933 50.762", "Ni -6.199 -5.740 52.740", "Ni -2.194 -4.256 51.807", "Ni -7.706 -8.019 52.254", "Ni -7.701 -1.494 53.126", "Ge -5.348 -1.563 53.013", "Ge -7.874 -3.815 52.664", "Ge -4.553 -4.171 52.068", "Ge -1.996 -1.959 52.549", "Ni -2.071 -0.742 54.432", "Ni -10.135 -7.265 53.550", "Ni -3.611 -3.020 53.935", "Ni -7.586 -4.522 54.818", "Ge -5.234 -4.591 54.704", "Ge -7.746 -6.860 54.256", "Ge -4.461 -7.197 53.663", "Ge -9.975 -4.928 54.111"], "doped": ["Ge -8.327 -8.018 7.799", "Ge -7.975 -6.011 9.129", "Ge -1.959 -1.993 10.544", "Ge -6.020 -8.012 11.960", "Ge -8.025 -3.995 13.378", "Ge -8.019 -1.988 14.798", "Ge -6.012 -5.997 16.218", "Ge -4.314 -8.018 7.800", "Ge -3.962 -6.011 9.129", "Ge -5.972 -1.993 10.544", "Ge -10.033 -8.012 11.960", "Ge -4.012 -3.995 13.378", "Ge -4.006 -1.988 14.798", "Ge -10.025 -5.997 16.218", "Ge -4.315 -4.005 7.800", "Ge -3.962 -1.998 9.129", "Ge -9.985 -6.006 10.544", "Ge -2.007 -3.999 11.960", "Ge -8.026 -8.009 13.379", "Ge -8.019 -6.000 14.797", "Ge -1.999 -1.984 16.219", "Ge -8.328 -4.005 7.799", "Ge -7.975 -1.998 9.129", "Ge -5.972 -6.006 10.544", "Ge -6.020 -3.999 11.960", "Ge -4.013 -8.009 13.379", "Ge -4.006 -6.001 14.797", "Ge -6.012 -1.984 16.219", "H -9.834 -8.018 7.537", "H -7.677 -8.018 6.416", "H -11.690 -8.018 6.416", "H -5.821 -8.017 7.537", "H -5.822 -4.005 7.538", "H -3.665 -4.005 6.416", "H -9.835 -4.005 7.539", "H -7.679 -4.004 6.415", "Ge -6.010 -3.990 17.638", "Ge -4.003 -7.998 19.058", "Ge -4.002 -5.992 20.480", "Ge -6.007 -1.974 21.898", "Ge -10.018 -7.995 23.321", "Ge -3.998 -3.971 24.739", "Ge -4.001 -1.972 26.172", "Ge -10.014 -5.973 27.581", "Ge -1.981 -3.972 29.012", "Ge -7.995 -7.975 30.391", "Ge -1.997 -3.990 17.638", "Ge -8.016 -7.998 19.058", "Ge -8.014 -5.991 20.480", "Ge -1.994 -1.972 21.898", "Ge -6.006 -7.995 23.325", "Ge -8.012 -3.975 24.737", "Ge -8.008 -1.973 26.163", "Ge -6.002 -5.971 27.567", "Ge -6.007 -3.988 29.017", "Ge -4.008 -7.964 30.422", "Ge -6.010 -8.002 17.637", "Ge -8.016 -3.986 19.060", "Ge -8.014 -1.977 20.477", "Ge -6.007 -5.989 21.902", "Ge -6.006 -3.979 23.318", "Ge -3.996 -7.990 24.745", "Ge -3.993 -5.975 26.155", "Ge -6.009 -1.972 27.599", "Ge -10.022 -7.976 29.002", "Ge -3.990 -3.976 30.427", "Ge -10.023 -8.002 17.637", "Ge -4.003 -3.986 19.060", "Ge -4.001 -1.977 20.478", "Ge -10.021 -5.988 21.902", "Ge -1.993 -3.976 23.317", "Ge -8.013 -7.994 24.746", "Ge -8.012 -5.979 26.155", "Ge -1.985 -1.969 27.584", "Ge -5.994 -7.972 28.979", "Ge -8.009 -3.983 30.456", "Ge -8.022 -6.016 31.865", "Ge -1.992 -1.980 33.237", "Ge -1.955 0.033 34.648", "Ge -7.992 -3.473 36.098", "Ge -8.137 -0.453 36.248", "Ge -3.993 -5.967 31.872", "Ge -5.970 -1.871 33.228", "Ge -6.072 0.011 34.857", "Ge -4.025 -3.988 35.959", "Ge -3.397 -2.057 37.467", "Ge -3.980 -1.944 31.803", "Ge -10.020 -6.042 33.322", "Ge -9.957 -4.005 34.667", "Ge -7.915 -8.070 36.110", "Se -6.955 -6.306 37.754", "Ge -8.002 -1.941 31.836", "Ge -6.012 -5.950 33.281", "Ge -6.048 -3.860 34.614", "Ge -4.355 -6.038 37.345", "Ni -3.211 -5.643 39.341", "Ni -7.293 -4.073 38.351", "Ni -4.158 -7.962 38.734", "Ni -4.547 -1.487 39.584", "Ge -2.134 -1.225 39.628", "Ge -4.892 -3.828 39.059", "Ge -9.584 -4.250 38.614", "Ge -6.810 -1.838 38.925", "Ni -7.006 -0.738 40.981", "Ni -7.122 -7.149 40.052", "Ni -8.585 -2.896 40.406", "Ni -4.544 -4.451 41.363", "Ge -10.201 -4.499 41.249", "Ge -4.724 -6.823 40.752", "Ge -9.481 -7.166 40.114", "Ge -6.961 -4.806 40.623", "Ni -6.892 -3.663 42.635", "Ni -2.887 -2.188 41.743", "Ni -8.451 -5.982 42.111", "Ni -4.421 -7.449 43.020", "Ge -10.080 -7.538 42.871", "Ge -8.573 -1.771 42.464", "Ge -5.235 -2.131 41.845", "Ge -6.802 -7.860 42.310", "Ni -2.814 -5.213 43.448", "Ge -5.168 -5.137 43.583", "Ni -8.943 -2.129 37.779", "Ni -6.779 -6.719 44.334", "Ni -4.297 -0.965 43.827", "Ni -8.277 -2.471 44.703", "Ge -5.923 -2.518 44.592", "Ge -8.434 -4.814 44.125", "Ge -2.636 -2.873 44.011", "Ni -2.655 -1.695 46.015", "Ni -6.695 -0.195 45.115", "Ni -4.189 -3.976 45.522", "Ni -8.168 -5.476 46.391", "Ge -5.814 -5.545 46.283", "Ge -8.329 -7.821 45.847", "Ge -1.023 -0.143 45.251", "Ge -10.546 -5.894 45.693", "Ni -2.521 -4.723 47.695", "Ni -6.575 -3.222 46.811", "Ni -4.069 -7.017 47.197", "Ni -4.042 -0.481 48.112", "Ge -1.695 -0.546 47.997", "Ge -4.192 -2.820 47.543", "Ge -8.927 -3.149 46.935", "Ge -6.414 -0.882 47.386", "Ni -10.415 -7.742 49.404", "Ni -6.460 -6.239 48.499", "Ni -7.963 -1.978 48.895", "Ni -3.910 -3.537 49.792", "Ge -9.571 -3.560 49.634", "Ge -4.075 -5.847 49.188", "Ge -8.799 -6.169 48.636", "Ge -6.293 -3.897 49.077", "Ni -6.317 -2.746 51.090", "Ni -2.321 -1.280 50.253", "Ni -7.834 -4.989 50.592", "Ni -3.788 -6.488 51.418", "Ge -9.452 -6.555 51.403", "Ge -7.969 -0.805 50.918", "Ge -4.676 -1.196 50.346", "Ge -6.164 -6.935 50.760", "Ni -6.199 -5.740 52.740", "Ni -2.194 -4.259 51.806", "Ni -7.705 -8.019 52.252", "Ni -7.701 -1.494 53.126", "Ge -5.348 -1.563 53.013", "Ge -7.874 -3.816 52.663", "Ge -4.552 -4.173 52.068", "Ge -1.995 -1.961 52.550", "Ni -2.071 -0.742 54.432", "Ni -10.135 -7.265 53.550", "Ni -3.611 -3.020 53.936", "Ni -7.586 -4.522 54.818", "Ge -5.234 -4.591 54.704", "Ge -7.746 -6.860 54.256", "Ge -4.461 -7.197 53.663", "Ge -9.975 -4.928 54.112"]}, "notes_on_the_results": {"warnings": ["In r²SCAN the Fermi level of the clean cell lies at or past a band edge of Ge. Carriers then limit the shift, which depends on the method's gap and the slab's thickness.", "In r²SCAN a site about halfway to the interior of Ge differs from the like site there by −0.13 eV, so that reference depends on its depth or its neighbours."]}, "run_times": ["r²SCAN relaxation in our DFT code, 34 runs (176 to 177 atoms): 450 to 2,168 s each on 16 vCPUs (AMD EPYC, Intel Xeon).", "search of the dopant's sites with the learned potential PET-MAD (176 atoms): 583 s on 16 vCPUs (Intel Xeon).", "r²SCAN single point in our DFT code, 14 runs (2 to 176 atoms): 5 to 272 s each on 16 vCPUs (AMD EPYC).", "r²SCAN single point in our DFT code, 17 runs (176 to 352 atoms): 300 to 571 s each on 32 vCPUs (AMD EPYC).", "HSE06 single point in our DFT code, 12 runs (176 atoms): 429 to 719 s each on 32 vCPUs (AMD EPYC).", "r²SCAN relaxation in our DFT code, 4 runs (352 atoms): 421 to 977 s each on 60 vCPUs (Intel Xeon).", "r²SCAN band edges of a bulk crystal in our DFT code, 2 runs (2 atoms): 6 to 7 s each on 16 vCPUs (AMD EPYC).", "HSE06 band edges of a bulk crystal in our DFT code (2 atoms): 9 s on 16 vCPUs (AMD EPYC)."]}